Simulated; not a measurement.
{"formula": "TaMo2O6", "space_group": "P4_2nm", "property": "orbital make-up of the electronic states", "method": {"name": "r²SCAN+U (U = 2.7 eV on Mo), with Löwdin's projections of the states", "program": "our DFT code", "known_error": "In our tests on eleven compounds of Cr to Ni, VASP's U, which acts on other orbitals than our DFT code's, gave the d states 1 to 9 points more of the valence edge, in one made the lowest empty state another band's, and moved the d states' centre up by up to 0.4 eV and the anion's p down by up to 0.6 in the five where those were compared, while another choice of orbitals often changes a share by 10 to 60% of itself."}, "notes": ["Our DFT code projects the states on free atoms' orbitals, made orthogonal by Löwdin's method, and our own script averages over energy, so counts and shares are approximate.", "A shell's centre is the mean energy of the middle 80% of its filled states, over all its element's atoms, and its marks are the means around their 10% and 90% points. Its count includes its share of the bonds, so a formally empty shell has one too.", "What a shell has below the lowest energy that is counted, as in the 2s bands of N, O and F, is left out, so its count can be short.", "Energies are from the valence-band top, and states are counted down to −12 eV. A shell may have gaps between its marks, so its centre is a mean and needn't be a level. Weight in a distant band can pull a mark far out, and the centre too.", "The U lowers the filled states of the shell that it acts on and raises the empty ones, so these figures depend on its size.", "The shares of the highest filled and the lowest empty state are means over any states that are degenerate with them. Those within 0.3 eV can differ, since a flatter band nearby can outweigh that state.", "The rest of the states lies in shells that aren't named, such as most elements' outer s, or in no orbital, as between the atoms. Most metals' empty p shells aren't projected on, so their neighbours' counts and shares take in part of that weight.", "These states are calculated without spin–orbit coupling, which would split Ta 5d.", "The remaining notes are on the crystal's structure and ground state.", "The gap in r²SCAN+U may be too narrow, but a U on Mo or W can also open a gap in a crystal that is really a metal.", "r²SCAN+U can choose the wrong magnetic order, or give one to a crystal that really has none.", "With a U, an order of the d orbitals can distort a crystal far more than it really does."], "caution": "The crystal's structure or ground state is in some doubt; see the notes after the results.", "structure": {"cell": {"a": 4.763, "c": 9.396}, "sites": [["Ta", "2a", 0, 0, 0], ["Mo", "2a", 0, 0, 0.3331], ["Mo", "2a", 0, 0, 0.664], ["O", "4c", 0.1898, 0.1898, 0.1588], ["O", "4c", 0.2012, 0.2012, 0.8394], ["O", "4c", 0.2064, 0.2064, 0.4931]], "relaxed_in": "r²SCAN+U (U = 2.7 eV on Mo)", "starting_structure": "a calculated one from the Alexandria database"}, "values": {"filled_shells": {"Ta 5d": {"electrons_per_atom": 2.3, "centre_eV": -5.61, "lower_mark_eV": -7.0, "upper_mark_eV": -2.6}, "Mo 4d": {"electrons_per_atom": 3.9, "centre_eV": -3.53, "lower_mark_eV": -6.8, "upper_mark_eV": -0.6}, "O 2p": {"electrons_per_atom": 4.9, "centre_eV": -4.41, "lower_mark_eV": -6.6, "upper_mark_eV": -2.3}}, "shares_within_0.3_eV_of_the_valence_band_top_percent": {"Mo 4d": 55, "O 2p": 37, "Ta 5d": 6, "the rest": 2}, "shares_within_0.3_eV_of_the_conduction_band_bottom_percent": {"Mo 4d": 63, "O 2p": 25, "Ta 5d": 9, "the rest": 3}, "shares_of_the_highest_filled_state_percent": {"Mo 4d": 53, "O 2p": 38, "Ta 5d": 7, "the rest": 3}, "shares_of_the_lowest_empty_state_percent": {"Mo 4d": 58, "O 2p": 21, "Ta 5d": 19, "the rest": 2}}, "ground_state": {"method": "r²SCAN+U", "program": "our DFT code", "energy_above_hull_meV_per_atom": 16, "magnetic_order": "antiferromagnetic"}, "notes_on_the_results": {"notes": ["The remaining notes are on the crystal's structure and ground state.", "The crystal's relaxation began in space group P4_2/mnm with 18 atoms in the primitive cell, and didn't keep that symmetry.", "The electrons with a U may settle in several states, and this is the lowest that a search found in this cell.", "A U works against bonds between atoms of Mo or W, and favours moments in their place: in our tests with r²SCAN, it removed the pairs of MoO₂'s measured structure, and took the real La₂Mo₂O₇ from 9 to 67 meV per atom above the hull. Here such atoms have moments and lie near enough to bond, so those moments, the structure and any gap may be false, and the crystal may seem more stable than it is."]}, "run_times": {"this_property": ["Our DFT code, r²SCAN+U single point with density of states (18 atoms, 108 k-points, 864-point k-mesh for the density of states, spin-polarised): 79 s on 16 vCPUs (AMD EPYC)."]}}